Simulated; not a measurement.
{"formula": "Mg3ZrPt4", "space_group": "Pmma", "property": "Bader charges", "method": {"name": "r²SCAN, with Bader's analysis of the density", "program": "our DFT code", "known_error": "In our tests on over 100 crystals, our DFT code's and VASP's mean charges of an element differed by 0.01 e in the median, and by about 0.3 e at most, in perchlorates, where our DFT code's match a calculation with all the electrons."}, "notes": ["A Bader charge is not an oxidation state: in a salt it's usually smaller, and in an alloy it also counts how the atoms share the space.", "Our own script averages the atoms' charges, and gives any maximum of the density on a bond between two like atoms of a non-metal or metalloid to those atoms.", "Electrons between the atoms, as in an electride, count as an atom's unless the density has a maximum there.", "The values leave out spin–orbit coupling."], "structure": {"cell": {"a": 9.324, "b": 5.941, "c": 4.734}, "sites": [["Mg", "2a", 0, 0, 0], ["Mg", "2e", 0.25, 0, 0.4288], ["Mg", "2f", 0.25, 0.5, 0.4476], ["Zr", "2b", 0, 0.5, 0], ["Pt", "4h", 0, 0.2447, 0.5], ["Pt", "4k", 0.25, 0.2436, 0.9251]], "relaxed_in": "r²SCAN", "starting_structure": "a calculated one from the Alexandria database"}, "values": {"mean_charges_e": {"Mg": 1.62, "Zr": 1.81, "Pt": -1.67}, "mean_basin_volumes_Å3": {"Mg": 5.3, "Zr": 12.5, "Pt": 25.7}}, "ground_state": {"method": "r²SCAN", "program": "our DFT code", "energy_above_hull_meV_per_atom": 7, "magnetic_order": "none"}, "run_times": {"this_property": ["Our DFT code, r²SCAN single point with Bader charges (16 atoms, 336 k-points): 17 s on 16 vCPUs (AMD EPYC)."]}}